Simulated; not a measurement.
{"material": "amorphous SiO₂/largely crystalline HfO₂ with an oxide layer of 75% P and 25% Ba", "family": "dipole layers between amorphous silica and largely crystalline hafnia", "design": {"dopant": "P", "codopant": "Ba", "share": 25}, "added_cations_1e14_per_cm2": {"Ba": 1.81, "P": 5.44}, "method": "Learned potentials made this structure. NEP89 quenched the two films, and PET-MAD relaxed them, and then, with every mass set to 25 u, melted the middle of the stack at 5000 K, held it at 3200 K for 4.5 ps, cooled it to 1400 K in 9 ps and then to 100 K, and relaxed it. r²SCAN at 500 eV (PAW, Γ point, dipole correction) then relaxed it for up to 12 steps, towards 0.12 eV/Å. Atoms tagged 0 stayed where the potentials put them, and those tagged 2 moved as one body. The undoped stacks' and crystalline oxides' values were calculated beforehand in the DFT code, with the same PAW files. A threshold shift is the vacuum step of a blank, which is the same stack with a layer of HfO₂, less this stack's. In trials with P alone, no chain of bonds joined the silica to the hafnia in 3 of 16 cells. The shift of such a cell is that of two separate faces with the oxide between them, and not of a bonded gate stack.", "check_against_measurements": "This method missed its check: for six elements, differences between mean shifts were 0.32 V off, where 0.25 was allowed and predicting no change gives 0.44. That supports a large change's direction, and not its size. The other quantities are unchecked. No measured shift was compared for Ba. No measured shift was compared for P.", "limits": "There is no silicon channel, gate metal or fixed charge, and the layer was put at the interface by hand. The potentials have no explicit long-range electrostatics. PET-MAD's energies favour large dipoles more than r²SCAN's do, so it probably exaggerates differences between layers. The slab's free faces can set its gap. The melt's height is fixed by an assumed volume for each oxide, which the added thickness mostly repeats.", "note": "This is one small glass. Its step scatters from glass to glass by 0.6 to 1.2 V, depending on the layer, so only the mean of many is a prediction. A state's shares are as the DFT code divides it among the atoms, and another division would give other shares.", "zero_of_the_shifts": "The blank only adds HfO₂ to HfO₂, which should shift nothing, yet its vacuum step lies 0.26 ± 0.05 V from that of the stack with no layer, for an unknown cause. So the zero of these shifts is unsure by about that much, and those from the blank were mostly more negative than the measured ones.", "threshold_shift_of_all_cells_V": {"mean": -0.817, "standard_error": 0.097, "cells": 127, "mean_from_the_stack_with_no_layer": -0.553}, "r2SCAN": {"vacuum_step_hafnia_less_silica_eV": -0.191, "slab_gap_eV": 4.257, "highest_filled_state_shares": {"O": 0.94, "Si": 0.0, "Hf": 0.06, "P": 0.0, "Ba": 0.0}, "lowest_empty_state_shares": {"O": 0.71, "Si": 0.28, "Hf": 0.0, "P": 0.0, "Ba": 0.0}, "threshold_shift_V": -0.816, "largest_force_left_eV_per_angstrom": 0.062, "dopants": {"Ba": {"effective_coordination_number": 5.75, "oxygen_bond_angstrom": 2.726, "share_of_its_oxygens_on_Si": 0.36, "share_of_its_oxygens_on_Hf": 0.27}, "P": {"effective_coordination_number": 3.9, "oxygen_bond_angstrom": 1.533, "share_of_its_oxygens_on_Si": 0.05, "share_of_its_oxygens_on_Hf": 0.62}}, "Si_O_Si_bridges": 47, "oxygens_on_one_Si": 2, "O_O_bonds": 0}, "structure_from_the_learned_potentials": {"cell_angstrom": [10.5, 10.5, 30.0], "elements": "O Si O Si O O O O O O Si O Si O O O O Si O Si O O O Si O O Si O O O O Si Si Si O O Si O Si O O O O O O O Si Si Si O Si O Si Si O Si O O O O Si O Si Si O O O O O O Si O O Hf O O Hf Hf Hf Hf O Hf O O Hf O Hf Hf Hf Hf O Hf O O O Hf O O Hf Hf O O O O O O O O O O O Hf Hf O O O O O Hf O Hf Hf O Hf Hf O O O Hf O O O O O O O Hf O O O O O O O P O O O O O O O O O O O O P Ba P P O O O P O Ba P O", "tags": "0111001110100100101001000110011000001110001100011101000001111011111110112112122221121222211112211221122221221212112122212112111222211211111212111111111111111111111111111", "positions_angstrom": [[3.092, 1.121, 7.493], [0.446, 8.693, 11.365], [5.42, 5.897, 9.596], [5.953, 9.152, 10.777], [2.183, 6.984, 5.702], [3.866, 6.94, 7.742], [1.8, 2.273, 9.455], [10.362, 8.215, 9.917], [2.934, 0.935, 11.456], [9.058, 6.115, 8.411], [2.932, 9.969, 10.698], [5.565, 9.463, 7.334], [1.804, 0.98, 8.458], [10.309, 5.779, 10.474], [3.583, 2.873, 5.679], [0.832, 9.074, 6.34], [9.46, 1.369, 9.84], [8.568, 6.41, 6.9], [2.038, 10.165, 9.354], [7.041, 9.083, 7.896], [3.903, 4.361, 7.976], [0.051, 7.652, 12.53], [1.005, 6.893, 8.013], [4.42, 4.039, 6.462], [9.868, 6.897, 6.011], [5.895, 7.726, 11.54], [6.943, 1.421, 11.74], [9.535, 0.22, 5.332], [8.294, 2.97, 7.961], [0.596, 2.132, 11.785], [4.426, 9.514, 10.364], [8.001, 0.454, 5.865], [0.483, 0.132, 6.067], [3.167, 1.306, 5.888], [6.786, 10.088, 5.127], [8.024, 4.979, 6.278], [3.084, 5.168, 11.58], [7.481, 5.71, 11.384], [9.027, 5.124, 11.288], [7.524, 7.674, 7.142], [7.779, 2.079, 5.686], [0.487, 0.898, 7.514], [6.933, 8.949, 9.488], [9.747, 5.179, 12.797], [7.997, 10.326, 7.394], [5.934, 3.531, 6.668], [3.774, 6.914, 6.098], [8.354, 2.539, 9.528], [2.034, 2.247, 11.053], [2.076, 8.829, 11.468], [7.532, 3.424, 6.61], [4.652, 5.449, 11.998], [3.947, 5.738, 8.849], [5.308, 9.598, 5.738], [4.627, 8.132, 5.386], [0.841, 7.464, 6.489], [4.285, 0.281, 5.32], [6.961, 1.983, 10.176], [6.552, 10.335, 11.677], [10.295, 10.122, 11.682], [9.859, 1.138, 11.407], [4.343, 5.45, 5.634], [10.352, 6.759, 9.179], [5.908, 6.156, 11.139], [8.835, 3.73, 10.527], [1.964, 5.747, 12.6], [2.858, 3.536, 11.612], [2.858, 5.723, 10.06], [8.536, 1.451, 12.294], [1.712, 0.873, 5.255], [0.495, 6.229, 13.151], [6.162, 2.288, 12.784], [3.724, 3.083, 22.866], [9.71, 9.064, 17.36], [2.379, 8.34, 21.294], [8.924, 8.329, 24.821], [2.752, 9.693, 17.419], [10.221, 3.078, 24.449], [2.31, 8.33, 23.348], [4.973, 3.078, 24.451], [6.445, 10.078, 23.059], [3.462, 5.097, 18.024], [3.14, 3.258, 16.661], [8.973, 6.578, 22.863], [8.57, 10.16, 20.676], [8.924, 1.331, 24.821], [10.221, 6.578, 24.449], [10.222, 10.077, 24.45], [7.558, 1.328, 23.345], [3.663, 6.8, 20.738], [10.245, 0.797, 20.357], [3.578, 2.943, 20.685], [5.354, 6.305, 19.495], [8.973, 10.077, 22.864], [3.675, 8.331, 24.824], [6.766, 4.681, 19.336], [6.321, 8.004, 17.431], [3.675, 4.835, 24.825], [2.309, 4.832, 23.349], [6.584, 8.01, 19.557], [4.526, 9.9, 16.577], [0.865, 4.829, 24.871], [3.675, 1.332, 24.824], [8.925, 4.83, 24.822], [1.196, 6.58, 23.06], [5.098, 8.238, 21.013], [8.975, 3.079, 22.863], [6.118, 8.328, 24.869], [0.911, 9.577, 18.37], [6.446, 3.078, 23.06], [7.895, 1.438, 21.295], [4.972, 10.078, 24.45], [1.309, 9.915, 20.372], [2.152, 8.006, 16.241], [6.117, 1.328, 24.872], [4.774, 3.883, 19.198], [1.196, 3.079, 23.062], [1.196, 10.08, 23.061], [7.559, 4.828, 23.346], [8.012, 6.45, 19.346], [2.308, 1.33, 23.349], [9.386, 6.674, 20.814], [10.308, 8.521, 20.694], [7.558, 8.329, 23.346], [4.622, 10.267, 20.839], [0.812, 2.256, 17.163], [5.046, 1.693, 20.874], [3.724, 10.08, 22.865], [4.972, 6.578, 24.449], [6.445, 6.578, 23.058], [3.724, 6.581, 22.865], [2.734, 6.592, 18.99], [10.461, 7.183, 17.035], [0.867, 8.329, 24.873], [7.599, 4.603, 21.219], [2.45, 1.162, 21.145], [9.132, 3.103, 20.724], [8.316, 8.45, 15.933], [10.194, 4.863, 20.725], [0.867, 1.328, 24.873], [8.482, 9.203, 18.792], [6.117, 4.827, 24.871], [7.816, 8.211, 21.254], [2.995, 4.859, 21.235], [0.514, 1.203, 15.943], [1.738, 0.293, 15.882], [1.851, 5.518, 16.679], [5.971, 4.233, 14.952], [6.442, 10.04, 19.951], [3.34, 9.665, 19.362], [9.778, 0.405, 16.423], [6.803, 6.525, 15.43], [8.153, 3.258, 19.078], [0.206, 2.009, 14.734], [6.042, 8.786, 15.008], [2.882, 1.194, 18.092], [2.199, 3.439, 18.915], [1.203, 6.795, 16.219], [8.025, 2.518, 14.854], [2.294, 2.511, 17.677], [6.051, 5.237, 16.061], [6.916, 4.765, 17.215], [0.66, 6.487, 14.752], [4.365, 10.438, 14.121], [6.891, 7.977, 16.046], [6.315, 0.779, 15.508], [4.043, 2.5, 14.089], [5.287, 10.204, 15.269], [4.692, 5.738, 16.549]]}, "structure_after_r2SCAN": {"cell_angstrom": [10.5, 10.5, 30.0], "elements": "O Si O Si O O O O O O Si O Si O O O O Si O Si O O O Si O O Si O O O O Si Si Si O O Si O Si O O O O O O O Si Si Si O Si O Si Si O Si O O O O Si O Si Si O O O O O O Si O O Hf O O Hf Hf Hf Hf O Hf O O Hf O Hf Hf Hf Hf O Hf O O O Hf O O Hf Hf O O O O O O O O O O O Hf Hf O O O O O Hf O Hf Hf O Hf Hf O O O Hf O O O O O O O Hf O O O O O O O P O O O O O O O O O O O O P Ba P P O O O P O Ba P O", "tags": "0111001110100100101001000110011000001110001100011101000001111011111110112112122221121222211112211221122221221212112122212112111222211211111212111111111111111111111111111", "positions_angstrom": [[3.092, 1.121, 7.493], [0.43, 8.629, 11.403], [5.425, 5.879, 9.564], [5.941, 9.069, 10.766], [2.183, 6.984, 5.702], [3.866, 6.94, 7.742], [1.775, 2.264, 9.449], [10.343, 8.164, 9.948], [2.902, 0.882, 11.434], [9.058, 6.115, 8.411], [2.921, 9.91, 10.683], [5.565, 9.463, 7.334], [1.804, 0.98, 8.458], [10.32, 5.697, 10.427], [3.583, 2.873, 5.679], [0.832, 9.074, 6.34], [9.464, 1.281, 9.841], [8.568, 6.41, 6.9], [2.049, 10.151, 9.328], [7.041, 9.083, 7.896], [3.903, 4.361, 7.976], [0.062, 7.558, 12.55], [1.005, 6.893, 8.013], [4.42, 4.039, 6.462], [9.868, 6.897, 6.011], [5.906, 7.648, 11.521], [6.906, 1.32, 11.683], [9.535, 0.22, 5.332], [8.294, 2.97, 7.961], [0.575, 2.068, 11.789], [4.417, 9.454, 10.352], [8.001, 0.454, 5.865], [0.483, 0.132, 6.067], [3.167, 1.306, 5.888], [6.786, 10.088, 5.127], [8.024, 4.979, 6.278], [3.094, 5.095, 11.567], [7.478, 5.622, 11.316], [9.022, 5.037, 11.226], [7.524, 7.674, 7.142], [7.779, 2.079, 5.686], [0.487, 0.898, 7.514], [6.92, 8.896, 9.471], [9.732, 5.059, 12.71], [7.997, 10.326, 7.394], [5.934, 3.531, 6.668], [3.774, 6.914, 6.098], [8.359, 2.448, 9.504], [2.002, 2.202, 11.045], [2.057, 8.771, 11.434], [7.532, 3.424, 6.61], [4.663, 5.374, 11.959], [3.947, 5.738, 8.849], [5.308, 9.598, 5.738], [4.627, 8.132, 5.386], [0.841, 7.464, 6.489], [4.285, 0.281, 5.32], [6.957, 1.883, 10.118], [6.586, 10.222, 11.655], [10.271, 10.054, 11.722], [9.831, 1.068, 11.429], [4.343, 5.45, 5.634], [10.357, 6.73, 9.182], [5.913, 6.084, 11.115], [8.84, 3.643, 10.48], [1.96, 5.682, 12.552], [2.846, 3.469, 11.601], [2.86, 5.676, 10.051], [8.482, 1.404, 12.262], [1.712, 0.873, 5.255], [0.469, 6.087, 13.091], [6.024, 2.1, 12.704], [3.306, 2.301, 22.77], [9.378, 8.478, 17.288], [2.009, 7.607, 21.192], [8.506, 7.547, 24.724], [2.474, 9.142, 17.347], [9.803, 2.296, 24.353], [1.892, 7.548, 23.252], [4.555, 2.296, 24.354], [6.027, 9.296, 22.962], [3.189, 4.494, 17.98], [2.881, 2.632, 16.575], [8.556, 5.795, 22.767], [8.159, 9.386, 20.592], [8.506, 0.549, 24.724], [9.803, 5.796, 24.352], [9.804, 9.295, 24.353], [7.14, 0.546, 23.249], [3.239, 6.046, 20.661], [9.822, 0.029, 20.265], [3.168, 2.174, 20.575], [4.85, 5.546, 19.225], [8.555, 9.295, 22.767], [3.257, 7.549, 24.728], [6.363, 3.891, 19.223], [5.903, 7.457, 17.32], [3.257, 4.053, 24.728], [1.891, 4.049, 23.253], [6.175, 7.242, 19.431], [4.148, 9.472, 16.328], [0.447, 4.046, 24.775], [3.257, 0.55, 24.727], [8.507, 4.048, 24.725], [0.778, 5.798, 22.964], [4.726, 7.422, 20.898], [8.557, 2.297, 22.766], [5.7, 7.546, 24.772], [0.596, 8.984, 18.264], [6.028, 2.296, 22.964], [7.471, 0.664, 21.194], [4.554, 9.296, 24.354], [0.913, 9.191, 20.278], [2.018, 7.397, 16.322], [5.699, 0.546, 24.775], [4.41, 3.109, 19.134], [0.778, 2.297, 22.965], [0.778, 9.298, 22.964], [7.141, 4.046, 23.249], [7.561, 5.68, 19.279], [1.89, 0.548, 23.253], [8.984, 5.931, 20.718], [9.931, 7.757, 20.584], [7.14, 7.547, 23.249], [4.271, 9.481, 20.792], [0.518, 1.685, 17.0], [4.619, 0.904, 20.812], [3.306, 9.298, 22.769], [4.554, 5.796, 24.353], [6.027, 5.796, 22.962], [3.306, 5.799, 22.768], [2.257, 5.85, 18.963], [10.218, 6.649, 16.945], [0.449, 7.547, 24.776], [7.12, 3.78, 21.111], [2.002, 0.418, 21.053], [8.678, 2.33, 20.626], [7.951, 7.916, 15.869], [9.724, 4.095, 20.636], [0.449, 0.546, 24.777], [8.126, 8.447, 18.694], [5.699, 4.045, 24.775], [7.42, 7.433, 21.148], [2.594, 4.082, 21.141], [0.183, 0.588, 15.837], [1.386, -0.341, 15.792], [1.571, 4.92, 16.584], [5.656, 3.712, 14.82], [6.067, 9.256, 19.869], [3.027, 8.977, 19.262], [9.436, -0.157, 16.38], [6.499, 5.962, 15.377], [7.742, 2.492, 18.933], [-0.146, 1.353, 14.607], [5.684, 8.199, 14.886], [2.526, 0.618, 18.068], [1.829, 2.863, 18.788], [1.006, 6.255, 16.203], [7.739, 2.022, 14.957], [1.977, 1.931, 17.572], [5.697, 4.68, 15.956], [6.529, 4.132, 17.105], [0.55, 6.143, 14.696], [4.119, 9.862, 13.825], [6.53, 7.429, 15.956], [6.004, 0.222, 15.255], [3.847, 1.981, 14.006], [4.964, 9.652, 15.036], [4.334, 5.172, 16.408]]}, "run_times": ["melt and quench of 2 cells with the learned potential PET-MAD, 64 runs (169 atoms): 2,009 to 7,471 s each on 4 vCPUs (AMD EPYC, Intel Xeon).", "r²SCAN relaxation, 128 runs (169 atoms): 152 to 1,384 s each on 16 vCPUs (AMD EPYC, Intel Xeon).", "HSE06 single point, 4 runs (169 atoms): 619 to 763 s each on 16 vCPUs (AMD EPYC)."]}